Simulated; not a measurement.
{"formula": "C5H7Cl2NO2", "space_group": "P2_1/c", "property": "orbital make-up of the electronic states", "method": {"name": "r²SCAN+rVV10, with Löwdin's projections of the states", "program": "our DFT code", "known_error": "In our tests on 61 crystals, our DFT code and VASP agreed within 0.05 eV on a centre and 1 point on a share nine times in ten, but another choice of orbitals often changes a share by 10 to 60% of itself, and typically moves a centre by 0.1 eV, or by 0.3 for an early metal's d and 0.7 for a metal's p."}, "notes": ["Our DFT code projects the states on free atoms' orbitals, made orthogonal by Löwdin's method, and our own script averages over energy, so counts and shares are approximate.", "A shell's centre is the mean energy of the middle 80% of its filled states, over all its element's atoms, and its marks are the means around their 10% and 90% points. Its count includes its share of the bonds, so a formally empty shell has one too.", "Energies are from the valence-band top, and states are counted down to −12 eV. A shell may have gaps between its marks, so its centre is a mean and needn't be a level. Weight in a distant band can pull a mark far out, and the centre too.", "The shares of the highest filled and the lowest empty state are means over any states that are degenerate with them. Those within 0.3 eV can differ, since a flatter band nearby can outweigh that state.", "The rest of the states lies in shells that aren't named, such as most elements' outer s, or in no orbital, as between the atoms.", "The remaining notes are on the crystal's structure and ground state.", "In a crystal of molecules, the gap in r²SCAN+rVV10 was typically 35 to 45% narrower than by G₀W₀ in our tests."], "caution": "Some of these results are doubtful; see the notes after them.", "values": {"filled_shells": {"C 2p": {"electrons_per_atom": 2.6, "centre_eV": -5.2, "lower_mark_eV": -10.0, "upper_mark_eV": -1.1}, "H 1s": {"electrons_per_atom": 0.5, "centre_eV": -6.47, "lower_mark_eV": -10.2, "upper_mark_eV": -3.6}, "O 2p": {"electrons_per_atom": 4.8, "centre_eV": -4.45, "lower_mark_eV": -8.3, "upper_mark_eV": -1.5}, "N 2p": {"electrons_per_atom": 3.6, "centre_eV": -6.61, "lower_mark_eV": -11.4, "upper_mark_eV": -1.9}, "Cl 3p": {"electrons_per_atom": 5.3, "centre_eV": -1.71, "lower_mark_eV": -5.4, "upper_mark_eV": -0.5}}, "shares_within_0.3_eV_of_the_valence_band_top_percent": {"C 2p": 53, "Cl 3p": 30, "O 2p": 14, "N 2p": 2, "the rest": 1}, "shares_within_0.3_eV_of_the_conduction_band_bottom_percent": {"C 2p": 73, "N 2p": 16, "Cl 3p": 4, "O 2p": 2, "the rest": 6}, "shares_of_the_highest_filled_state_percent": {"C 2p": 59, "Cl 3p": 27, "O 2p": 13, "N 2p": 1, "the rest": 1}, "shares_of_the_lowest_empty_state_percent": {"C 2p": 74, "N 2p": 15, "Cl 3p": 3, "O 2p": 1, "the rest": 6}}, "structure": {"cell": {"a": 7.29, "b": 7.685, "c": 13.623, "beta": 105.48}, "sites": [["C", "4e", -0.0002, 0.1268, 0.331], ["C", "4e", 0.1064, 0.7288, 0.9957], ["C", "4e", 0.1097, 0.238, 0.4014], ["C", "4e", 0.1677, 0.564, 0.1496], ["C", "4e", 0.2218, 0.6126, 0.0641], ["H", "4e", 0.0445, 0.0903, 0.2642], ["H", "4e", 0.1465, 0.1375, 0.041], ["H", "4e", 0.2569, 0.7352, 0.8957], ["H", "4e", 0.2569, 0.4746, 0.2033], ["H", "4e", 0.3513, 0.5642, 0.0494], ["H", "4e", 0.383, 0.5998, 0.8037], ["H", "4e", 0.4979, 0.7376, 0.3559], ["O", "4e", 0.1361, 0.7111, 0.4123], ["O", "4e", 0.4187, 0.6649, 0.8683], ["N", "4e", 0.0558, 0.2135, 0.9847], ["Cl", "4e", 0.321, 0.1786, 0.8913], ["Cl", "4e", 0.3315, 0.0335, 0.1653]], "relaxed_in": "r²SCAN+rVV10", "starting_structure": "a measured one from the Crystallography Open Database"}, "ground_state": {"method": "r²SCAN+rVV10", "program": "our DFT code", "energy_above_hull_meV_per_atom": 184, "magnetic_order": "none"}, "notes_on_the_results": {"notes": ["What a shell has below the lowest energy that is counted, as in the 2s bands of N, O and F, is left out, so its count can be short. That limit may run through a band here, so the marks and centres of H 1s and N 2p may depend on it."]}, "run_times": {"this_property": ["Our DFT code, r²SCAN+rVV10 single point with density of states (68 atoms, 48 k-points, 320-point k-mesh for the density of states): 3.5 min on 16 vCPUs (Intel Xeon)."]}}